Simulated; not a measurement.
{"property": "hyperfine couplings of a paramagnetic defect, as ESR and ENDOR would see them", "host": "hexagonal La₂O₃", "formula": "La2O3", "defect": "Co on a site of La", "symbol": "Co_La", "charge": 3, "spin_S": "5/2", "method": "Every coupling is calculated by DFT, and not measured, in the plane-wave PAW program VASP 6.6.1 (a patched build), with the tensors as in Szász, Hornos, Marsman and Gali (Phys. Rev. B 88, 075202). Each is under its method's name: the screened hybrid HSE06; DD-PBE0, an unscreened hybrid with a share of 1/ε∞ = 0.225 of exact exchange (with ε∞ from r²SCAN in our DFT code); the meta-GGA r²SCAN; or the GGA PBEsol. With less exact exchange a trapped carrier tends to spread further. The cell has 120 sites, on r²SCAN's lattice from our DFT code, with the Γ point alone, a cutoff of 400 eV and the PAW files Co_pv, La_GW and O. The starting structure and the spin came from an earlier search over sites, shapes and spins, in r²SCAN and HSE06 in our DFT code. HSE06 relaxed it at that spin, aiming at forces under 0.05 eV/Å. Each method was then made self-consistent at that one structure and spin, from HSE06's orbitals. The contact term includes VASP's perturbative term for the core's polarisation at Co and O, which VASP finds with a GGA's potential in every method. It leaves out the frozen core's polarisation at La. No quadrupole coupling is given for La, as the field gradient there depends too much on the PAW file or on spin–orbit coupling. No zero-field splitting is given, since this method can't give one for spins on heavier atoms or on separate anions. The calculation is scalar-relativistic, with no spin–orbit coupling, and so has no g shift and no orbital term. It has no vibrations either. Nuclear spins, moments and abundances are from EasySpin's table, after Stone (IAEA INDC(NDS)-0658 and 0650).", "lab_check": "For transition-metal guests' own nuclei, the method missed its check against 28 measured couplings: HSE06's median error in a coupling's size was 39%, with 8 within 30%. DD-PBE0's was 39%, r²SCAN's 51% and PBEsol's 48%. Even the 16 d³ and d⁵ ions of V to Fe, which have little orbital moment, were all too small in size in HSE06, by 30 to 57%. The 5 d⁷ and d⁸ ions of Co, Ni and Cu, whose orbital term is left out, were all too large, by 15 to 216%. For nuclei other than transition-metal guests' own, the method passed its check against 73 measured couplings of 45 centres: HSE06's median error in a coupling's size was 7%, with 65 within 30%. DD-PBE0's was 7%, r²SCAN's 10% and PBEsol's 19%. HSE06's median error in 16 measured quadrupole couplings' sizes was 8%, and 58 of 71 centres had the point group of their source's model. Signs weren't checked, and many of the measured values were read from abstracts or from others' tables. Another 8 measured centres have no finished calculation.", "known_error": "In tests in HSE06 on a few centres, the largest coupling of the atom with the most spin changed by up to 7% in a cell twice as large (5 centres, in SiC, AlN, Si₃N₄ and HfO₂), by up to 3% with a higher cutoff and finer grids (9 centres), and by under 1% when relaxed further (10). In the first two of those tests, weaker couplings changed by up to 11% and 6%. All of those were at the Γ point. For five more centres in smaller cells of InGaZnO₄, In₂O₃ and ZnO, three of them at a mean-value point, the higher cutoff and finer grids changed none by over 4%. In narrower gaps the spin reaches further, and the errors are larger: for Se⁺ in Si, in PBEsol, 512 sites on a mesh changed the nearest Si's coupling by about 20%, and a weaker one by over a factor of two. Each PAW file was tested on a few small radicals or free ions, against all-electron X2C in PySCF in the same functional, with the coupling's operator by our own code. Each isotope below has VASP's error in a for the worst test with s-like spin, and for the worst with pure p or d spin, whose a comes from polarisation alone, where there was such a test. Those errors are percentages of the all-electron HSE06 value, and a positive one lies on the side away from zero. With p or d spin, much of r²SCAN's and PBEsol's difference from HSE06 in a is this error in the core's treatment, so b and the atoms' spins compare the functionals more fairly. The field gradients weren't tested in that way. Quadrupole couplings of B, Zn, Ga, Ge and In may be somewhat off. Searching 47 defects again, with three times the random moves, found a state that was over 0.1 eV lower at 5 of their 154 stable charges (3%), all in oxides.", "definitions": "Couplings are for H = S·A·I, with the state's whole spin S, and include the sign of the isotope's magnetic moment. The isotropic part a is the contact term. The axial part b is half of the dipolar principal value of largest size, so an axial tensor has a + 2b along its axis and a − b across it. At g = 2, 28.0 MHz splits a line by 1 mT. Vzz is the electric field gradient's principal value of largest size, and η is |Vxx − Vyy|/|Vzz|. In the methods other than HSE06, b and Vzz are from the principal values whose axes lie nearest to HSE06's. An atom's spin is the net spin, in electrons, of all the space that is nearer to it than to any other atom, so a vacancy's is shared among its neighbours. The parts by angular momentum are those within its PAW sphere, which misses much of a diffuse orbital and can take in some of a neighbour's. Places are in Å from the defect's middle. They and the axes are in the Cartesian frame of the primitive cell below. A small v is a vacancy.", "notes": ["The search met a lower state, at this charge or another, in which the host had rearranged further or another defect had formed. That state wasn't taken as a start.", "In PBEsol a level is partly filled, or a filled one lies above an empty one, so there the state isn't a gapped ground state at this spin.", "Spin lies in the d shell of Co. Except in high-spin d⁵ and octahedral d³, the missing orbital term can change its couplings by up to a factor of three, or even their sign."], "structure_in_HSE06": {"in_words": "One Co lies 0.68 Å from a 7-fold site of La, with 4 O at 1.79 to 1.83 Å. Of the host's other atoms, these have drawn apart: La–O from 2.45 to 3.30 Å.", "atoms_as_element_x_y_z_spin": ["Co 0.00 0.00 0.00 3.25", "O 1.46 0.87 0.57 0.46", "O -1.54 0.90 0.20 0.44", "O 0.00 -1.79 0.17 0.44", "O 0.09 0.06 -1.83 0.34", "O 2.08 -1.26 2.33 0.00", "O -0.07 2.46 2.34 0.00", "La -0.01 -2.27 -2.54 0.00", "La -1.99 1.14 -2.52 0.00", "O -2.27 -1.30 2.38 0.00", "La 2.03 1.20 -2.67 0.00"]}, "spin_on_all_atoms_by_element": {"HSE06": {"Co": 3.25, "La": 0.02, "O": 1.73}, "DD-PBE0": {"Co": 3.23, "La": 0.02, "O": 1.74}, "r²SCAN": {"Co": 3.14, "La": 0.04, "O": 1.82}, "PBEsol": {"Co": 2.92, "La": 0.07, "O": 2.0}}, "isotopes": {"⁵⁹Co": {"I": "7/2", "γ/2π_MHz/T": 10.077, "Q_barn": 0.42, "natural_abundance_percent": 100.0, "tests_on_radicals": {"with pure d spin": {"all_electron_a_in_HSE06_MHz": -307, "VASP's_error_percent": {"HSE06": 6, "r²SCAN": 34, "PBEsol": 7}}}}, "¹⁷O": {"I": "5/2", "γ/2π_MHz/T": -5.774, "Q_barn": -0.0256, "natural_abundance_percent": 0.038, "tests_on_radicals": {"with s-like spin": {"all_electron_a_in_HSE06_MHz": -275, "VASP's_error_percent": {"HSE06": 3, "r²SCAN": 15, "PBEsol": 6}}, "with pure p spin": {"all_electron_a_in_HSE06_MHz": -58.8, "VASP's_error_percent": {"HSE06": 5, "r²SCAN": 69, "PBEsol": 19}}, "VASP's_error_in_b_in_HSE06_percent": 2}}, "¹³⁹La": {"I": "7/2", "γ/2π_MHz/T": 6.061, "Q_barn": 0.2, "natural_abundance_percent": 99.91, "tests_on_radicals": {"with pure d spin": "none", "with s-like spin": {"all_electron_a_in_HSE06_MHz": 2920, "VASP's_error_percent": {"HSE06": -8, "r²SCAN": -11, "PBEsol": -17}}, "VASP's_error_in_b_in_HSE06_percent": -2}}}, "about_the_shells": "No symmetry was imposed on the runs. The approximate point group has those of the crystal's operations that keep the nearby atoms within 0.07 Å (0.2 Å in a flexible network, if its bonds match), and the main spins and their couplings within 15%, in HSE06 or on a mesh if one was run. Spins and tensors are averaged over it, since the supercell and its k-point often have less symmetry than the defect. Where they split like nuclei by more than that, the group found is too low. A shell is the nuclei of one element that lie about as far from the defect's middle and whose principal values match within about 5% of the largest, by symmetry or by chance. Its values are their mean, and its place, neighbours and axis are those of one of them. Only the defect's own atoms, those with the most spin and the most strongly coupled are given, and none that lies nearly as close to the defect's image in the next cell. The values are for one frozen structure, whose spin can be gathered on fewer atoms than ESR finds. A real centre that hops or tunnels between like distortions shows their average, and one on another of the host's sites may differ.", "approximate_point_group": "Cs", "shells": [{"nucleus": "⁵⁹Co", "count": 1, "role": "the defect's own and the one with the most spin in HSE06", "place_Å": "0.00 0.00 0.00", "neighbours": "4 O at 1.79 to 1.83 Å", "spin_on_each_atom": {"HSE06": 3.254, "DD-PBE0": 3.235, "r²SCAN": 3.143, "PBEsol": 2.921}, "spin_in_its_sphere_in_HSE06": {"s": -0.011, "p": 0.071, "d": 3.151}, "isotropic_a_MHz": {"HSE06": -151, "DD-PBE0": -147, "r²SCAN": -118, "PBEsol": -91.1}, "core's_part_of_a_in_HSE06_MHz": -162, "axial_b_MHz": {"HSE06": -1.92, "DD-PBE0": -1.93, "r²SCAN": -1.78, "PBEsol": -1.97}, "principal_values_in_HSE06_MHz": [-155, -150, -149], "axis_of_b_in_HSE06": "-0.34 -0.20 0.92", "quadrupole_coupling_eQVzz/h_MHz": {"HSE06": 62.0, "DD-PBE0": 61.4, "r²SCAN": 61.7, "PBEsol": 49.7}, "η_in_HSE06": 0.02}, {"nucleus": "¹⁷O", "count": 1, "place_Å": "0.09 0.06 -1.83", "from_the_nearest_atom_with_the_most_spin_Å": 1.83, "neighbours": "1 Co at 1.83 Å and 3 La at 2.40 to 2.44 Å", "spin_on_each_atom": {"HSE06": 0.339, "DD-PBE0": 0.34, "r²SCAN": 0.35, "PBEsol": 0.344}, "spin_in_its_sphere_in_HSE06": {"s": 0.01, "p": 0.295}, "isotropic_a_MHz": {"HSE06": -13.7, "DD-PBE0": -13.3, "r²SCAN": -16.6, "PBEsol": -10.7}, "core's_part_of_a_in_HSE06_MHz": 9.95, "axial_b_MHz": {"HSE06": -5.05, "DD-PBE0": -4.92, "r²SCAN": -4.26, "PBEsol": -3.07}, "principal_values_in_HSE06_MHz": [-23.8, -8.7, -8.64], "axis_of_b_in_HSE06": "-0.02 -0.01 1.00", "quadrupole_coupling_eQVzz/h_MHz": {"HSE06": -3.57, "DD-PBE0": -3.5, "r²SCAN": -3.04, "PBEsol": -3.11}, "η_in_HSE06": 0.0}, {"nucleus": "¹⁷O", "count": 2, "place_Å": "0.00 -1.79 0.17", "from_the_nearest_atom_with_the_most_spin_Å": 1.8, "neighbours": "1 Co at 1.80 Å and 3 La at 2.59 to 2.75 Å", "spin_on_each_atom": {"HSE06": 0.437, "DD-PBE0": 0.441, "r²SCAN": 0.45, "PBEsol": 0.454}, "spin_in_its_sphere_in_HSE06": {"s": 0.011, "p": 0.368}, "isotropic_a_MHz": {"HSE06": -14.1, "DD-PBE0": -13.6, "r²SCAN": -17.7, "PBEsol": -9.79}, "core's_part_of_a_in_HSE06_MHz": 12.5, "axial_b_MHz": {"HSE06": 2.34, "DD-PBE0": 2.33, "r²SCAN": 2.2, "PBEsol": 2.04}, "principal_values_in_HSE06_MHz": [-17.6, -15.4, -9.46], "axis_of_b_in_HSE06": "0.99 0.02 0.14", "quadrupole_coupling_eQVzz/h_MHz": {"HSE06": 2.1, "DD-PBE0": 2.09, "r²SCAN": 1.85, "PBEsol": 1.92}, "η_in_HSE06": 0.85}, {"nucleus": "¹⁷O", "count": 1, "place_Å": "1.46 0.87 0.57", "from_the_nearest_atom_with_the_most_spin_Å": 1.79, "neighbours": "1 Co at 1.79 Å and 3 La at 2.65 to 3.21 Å", "spin_on_each_atom": {"HSE06": 0.464, "DD-PBE0": 0.464, "r²SCAN": 0.454, "PBEsol": 0.404}, "spin_in_its_sphere_in_HSE06": {"s": 0.011, "p": 0.39}, "isotropic_a_MHz": {"HSE06": -14.0, "DD-PBE0": -13.4, "r²SCAN": -17.2, "PBEsol": -9.05}, "core's_part_of_a_in_HSE06_MHz": 13.2, "axial_b_MHz": {"HSE06": 2.3, "DD-PBE0": 2.28, "r²SCAN": 2.23, "PBEsol": 3.13}, "principal_values_in_HSE06_MHz": [-16.9, -15.7, -9.4], "axis_of_b_in_HSE06": "-0.50 0.87 0.00", "quadrupole_coupling_eQVzz/h_MHz": {"HSE06": 1.89, "DD-PBE0": 1.84, "r²SCAN": 1.42, "PBEsol": 0.92}, "η_in_HSE06": 0.26}, {"nucleus": "¹³⁹La", "count": 2, "place_Å": "-0.01 -2.27 -2.54", "from_the_nearest_atom_with_the_most_spin_Å": 3.4, "neighbours": "7 O at 2.32 to 2.75 Å", "spin_on_each_atom": {"HSE06": -0.001, "DD-PBE0": 0.0, "r²SCAN": 0.001, "PBEsol": 0.006}, "spin_in_its_sphere_in_HSE06": {"s": 0.001, "p": 0.003, "d": -0.003}, "isotropic_a_MHz": {"HSE06": 6.99, "DD-PBE0": 7.24, "r²SCAN": 7.32, "PBEsol": 7.04}, "axial_b_MHz": {"HSE06": 1.79, "DD-PBE0": 1.85, "r²SCAN": 2.11, "PBEsol": 2.65}, "principal_values_in_HSE06_MHz": [10.6, 5.42, 4.98], "axis_of_b_in_HSE06": "0.05 0.73 0.68"}, {"nucleus": "¹³⁹La", "count": 2, "place_Å": "1.97 -3.41 0.67", "from_the_nearest_atom_with_the_most_spin_Å": 3.99, "neighbours": "7 O at 2.34 to 2.72 Å", "spin_on_each_atom": {"HSE06": 0.004, "DD-PBE0": 0.005, "r²SCAN": 0.006, "PBEsol": 0.008}, "spin_in_its_sphere_in_HSE06": {"p": 0.002, "d": 0.001}, "isotropic_a_MHz": {"HSE06": 3.48, "DD-PBE0": 3.58, "r²SCAN": 4.37, "PBEsol": 3.71}, "axial_b_MHz": {"HSE06": 1.02, "DD-PBE0": 1.05, "r²SCAN": 1.19, "PBEsol": 1.43}, "principal_values_in_HSE06_MHz": [5.53, 2.57, 2.33], "axis_of_b_in_HSE06": "0.73 -0.64 0.23"}, {"nucleus": "¹³⁹La", "count": 1, "place_Å": "2.03 1.20 -2.67", "from_the_nearest_atom_with_the_most_spin_Å": 3.56, "neighbours": "6 O at 2.33 to 2.63 Å", "spin_on_each_atom": {"HSE06": 0.001, "DD-PBE0": 0.002, "r²SCAN": 0.003, "PBEsol": 0.007}, "spin_in_its_sphere_in_HSE06": {"p": 0.002, "d": -0.001}, "isotropic_a_MHz": {"HSE06": 2.54, "DD-PBE0": 2.63, "r²SCAN": 3.0, "PBEsol": 2.34}, "axial_b_MHz": {"HSE06": 1.39, "DD-PBE0": 1.43, "r²SCAN": 1.67, "PBEsol": 1.91}, "principal_values_in_HSE06_MHz": [5.33, 1.2, 1.11], "axis_of_b_in_HSE06": "0.77 0.45 -0.45"}, {"nucleus": "¹³⁹La", "count": 2, "place_Å": "-1.99 -3.36 0.72", "from_the_nearest_atom_with_the_most_spin_Å": 3.97, "neighbours": "7 O at 2.35 to 2.69 Å", "spin_on_each_atom": {"HSE06": 0.004, "DD-PBE0": 0.004, "r²SCAN": 0.005, "PBEsol": 0.008}, "spin_in_its_sphere_in_HSE06": {"p": 0.002, "d": 0.001, "f": 0.001}, "isotropic_a_MHz": {"HSE06": 3.16, "DD-PBE0": 3.3, "r²SCAN": 4.07, "PBEsol": 4.15}, "axial_b_MHz": {"HSE06": 0.92, "DD-PBE0": 0.94, "r²SCAN": 1.01, "PBEsol": 1.14}, "principal_values_in_HSE06_MHz": [5.01, 2.35, 2.13], "axis_of_b_in_HSE06": "0.77 0.59 -0.24"}], "agreement_between_methods": {"about": "Each is against HSE06. The overlap is 1 − Σ|s − s′|/Σ(|s| + |s′|) over all atoms, and is 1 where their spins are the same. The counts and the mean are over the shells above that have a principal value of 5 MHz or more in HSE06, and the mean is of the changes' sizes, in the principal value whose axis lies nearest to that of HSE06's largest. DD-PBE0 has nearly HSE06's share of exact exchange in this host, so their agreement is little test.", "DD-PBE0": {"overlap_of_the_atoms'_spins": 1.0, "shells_with_the_same_sign_of_a": "8 of 8", "same_strongest_shell": true, "mean_change_in_the_largest_principal_value_percent": 3}, "r²SCAN": {"overlap_of_the_atoms'_spins": 0.98, "shells_with_the_same_sign_of_a": "8 of 8", "same_strongest_shell": true, "mean_change_in_the_largest_principal_value_percent": 17}, "PBEsol": {"overlap_of_the_atoms'_spins": 0.92, "shells_with_the_same_sign_of_a": "8 of 8", "same_strongest_shell": true, "mean_change_in_the_largest_principal_value_percent": 28}}, "host_crystal": {"space_group": "P-3m1", "primitive_cell_Å": ["3.9352 0.0000 0.0000", "-1.9676 3.4080 0.0000", "0.0000 0.0000 6.1270"], "supercell_matrix": [[2, 4, 0], [2, -2, 0], [-1, -2, -2]], "nearest_image_Å": 13.6}, "run_times": ["a rough start in PBEsol or PBEsol+U, an HSE06 relaxation, and the couplings in HSE06 and then in the three other methods, in VASP (120 atoms): 8,720 s on 16 vCPUs (Intel Xeon)."]}